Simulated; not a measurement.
{"formula": "RhIr4", "space_group": "I4/m", "property": "plasma frequency and Fermi velocity", "method": {"name": "r²SCAN", "program": "The DFT code and BoltzTraP2 26.3.1", "known_error": "In our tests on 28 metals, its plasma frequencies missed the measured ones by 13% in the median and were mostly too high, most of all in the magnets Fe and FeSn, at 1.7 and 2.6 times the measured."}, "notes": ["BoltzTraP2 interpolated the bands from 3162 irreducible k-points. The sums over the Fermi surface are at 300 K, without spin–orbit coupling. The plasma frequency is Drude's, unscreened. All electrons are taken to have one mean free path λ, which isn't calculated. Correlations that make electrons heavier are left out."], "structure": {"cell": {"a": 6.065, "c": 3.832}, "sites": [["Rh", "2a", 0, 0, 0], ["Ir", "8h", 0.1997, 0.4009, 0]], "relaxed_in": "r²SCAN", "starting_structure": "a calculated one from the Alexandria database"}, "values": {"plasma_frequency_eV": 9.04, "rms_fermi_velocity_1e5_m_per_s": 6.73, "resistivity_times_mean_free_path_1e-16_ohm_m2": 4.32, "lowest_plasma_frequency_eV": 8.96, "highest_plasma_frequency_eV": 9.2, "resistivity_times_mean_free_path_along_best_axis_1e-16_ohm_m2": 4.26, "resistivity_times_mean_free_path_along_worst_axis_1e-16_ohm_m2": 4.36}, "ground_state": {"method": "r²SCAN", "program": "dft", "energy_above_hull_meV_per_atom": 2, "magnetic_order": "none"}, "notes_on_the_results": {"notes": ["The plasma frequency is 8.96 eV in the ab plane and 9.20 along c, with a root mean square of 9.04. On their own k-mesh, these sums have 0.97 states per eV and atom at the Fermi level.", "The resistivity times λ is 4.36 × 10⁻¹⁶ Ω m² in the ab plane and 4.26 along c, with a harmonic mean of 4.32."]}, "run_times": {"this_property": ["r²SCAN single point with band energies, 5 runs (5 atoms, 640 k-points): from 13 s (bands at 168 k-points) to 19 s (bands at 395 k-points) on 4 vCPUs (AMD EPYC), summing to 85 s.", "r²SCAN single point with band energies, 3 runs (5 atoms, 640 k-points): from 8 s (bands at 1,155 k-points) to 20 s (bands at 1,581 k-points) on 16 vCPUs, summing to 40 s.", "BoltzTraP2, band interpolation and Boltzmann transport, 4 runs (5 atoms, 8 bands): from 13 s (395 irreducible k-points) to 96 s (3,162 irreducible k-points) on 4 vCPUs (AMD EPYC), summing to 2.5 min.", "Together these used 26 vCPU-minutes."]}}